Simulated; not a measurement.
{"formula": "Rb3SnBr6", "space_group": "R-3", "property": "band gap", "method": {"name": "HSE06, without phonons or spin–orbit coupling, but for the values that name the coupling", "program": "dft", "known_error": "In our tests on 31 oxides and halides of Zn, Cd, Ga, In, Ge, Sn or Sb, HSE06's gap was nearly always narrower than the measured one, by 0.55 eV on average."}, "notes": ["The change that spin–orbit coupling makes to the gap is from HSE06 made self-consistent with it.", "Coordinates of k are in the reciprocal axes of the conventional cell."], "values": {"band_gap_eV": 1.06, "gap_type": "indirect", "valence_top_at": "zone-boundary point k = (0, 1, 0.5)", "conduction_bottom_at": "Γ", "least_direct_gap_eV": 1.27, "least_direct_gap_at": "Γ", "band_gap_with_spin_orbit_eV": 1.05, "least_direct_gap_with_spin_orbit_eV": 1.26}, "structure": {"cell": {"a": 13.153, "c": 15.337}, "sites": [["Rb", "18f", 0.0158, 0.3897, 0.2527], ["Sn", "3a", 0, 0, 0], ["Sn", "3b", 0, 0, 0.5], ["Br", "18f", 0.023, 0.195, 0.3892], ["Br", "18f", 0.0392, 0.8605, 0.8998]], "relaxed_in": "r²SCAN+rVV10", "starting_structure": "a calculated one from the Alexandria database"}, "ground_state": {"method": "r²SCAN+rVV10", "program": "dft", "energy_above_hull_meV_per_atom": 48, "band_gap_eV": 0.52, "band_gap_with_spin_orbit_eV": 0.52, "magnetic_order": "none"}, "run_times": {"this_property": ["HSE06 single point with band energies (20 atoms, 3×3×3 k-mesh, bands at 3 k-points): 62 s on 32 vCPUs (Intel Xeon).", "HSE06 single point (20 atoms, 2×2×2 k-mesh): 8 s on 16 vCPUs (AMD EPYC).", "HSE06+SOC single point (20 atoms, 2×2×2 k-mesh): 3.1 min on 16 vCPUs (Intel Xeon).", "Together these used 85 vCPU-minutes."]}}